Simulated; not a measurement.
{"formula": "In2TeS4", "space_group": "I4/m", "property": "Seebeck coefficient against doping and temperature", "of": {"carriers": "electrons"}, "method": {"name": "Boltzmann equation at a constant relaxation time, on HSE06's bands with spin–orbit coupling, as our own script fitted them to its levels and r²SCAN's", "program": "The DFT code and BoltzTraP2 26.3.1"}, "notes": ["BoltzTraP2 interpolated the bands from 352 k-points that symmetry leaves distinct, and misses further points near the edges by about 1 meV.", "Each mass is that of one parabolic band with as many electrons and the same conductivity or Seebeck coefficient.", "The values without an axis are for grains of all orientations side by side.", "While one sign of carrier conducts, the coefficient depends on how the relaxation time changes with energy, and not on its length. The second set of values has scattering in proportion to the density of states, which in doped crystals missed measurements by more, nearly always falling short, and sometimes had the wrong sign.", "The highest power factor is sought among the dopings of 10¹⁷ to 10²¹ per cm³ that give the coefficient the carriers' own sign, and leave the Fermi level within 0.5 eV of the gap.", "Doping only moves the Fermi level in the static crystal's bands, which is crude at 10²¹ per cm³. Phonon drag and polarons are left out, and whether the crystal can be so doped or so heated isn't calculated.", "The remaining notes are on the crystal's structure and ground state.", "The gap in r²SCAN+rVV10 is typically 20 to 30% too narrow, by our tests."], "caution": "Some of these results are doubtful; see the notes after them.", "values": {"net_doping_per_cm3": [1e+18, 1e+19, 1e+20, 1e+21], "seebeck_coefficient_microvolt_per_K": {"300 K": [-460, -266, -103, -18], "600 K": [-552, -355, -170, -46], "900 K": [-606, -408, -217, -76]}, "seebeck_coefficient_with_scattering_by_density_of_states_microvolt_per_K": {"300 K": [-404, -213, -61, 2], "600 K": [-496, -299, -121, 3], "900 K": [-549, -352, -164, -9]}, "seebeck_coefficient_by_axis_microvolt_per_K": {"a": {"300 K": [-458, -264, -99, -19], "600 K": [-547, -350, -165, -48], "900 K": [-601, -404, -213, -79]}, "c": {"300 K": [-465, -271, -109, -17], "600 K": [-561, -364, -179, -43], "900 K": [-613, -416, -224, -70]}}, "conductivity_over_relaxation_time_1e18_per_ohm_m_s": {"300 K": [0.088, 0.87, 8.1, 50], "600 K": [0.079, 0.78, 7.4, 48], "900 K": [0.069, 0.69, 6.6, 44]}, "conductivity_over_relaxation_time_by_axis_1e18_per_ohm_m_s": {"a": {"300 K": [0.086, 0.85, 7.7, 43], "600 K": [0.075, 0.74, 6.8, 41], "900 K": [0.064, 0.64, 6.0, 39]}, "c": {"300 K": [0.092, 0.92, 8.8, 63], "600 K": [0.087, 0.87, 8.4, 60], "900 K": [0.08, 0.79, 7.7, 54]}}, "fermi_level_above_the_conduction_band_bottom_eV": {"300 K": [-0.07, -0.01, 0.09, 0.38], "600 K": [-0.21, -0.08, 0.06, 0.36], "900 K": [-0.36, -0.18, 0.02, 0.33]}, "conductivity_mass_in_electron_masses": {"300 K": [0.32, 0.32, 0.35, 0.57], "600 K": [0.36, 0.36, 0.38, 0.59], "900 K": [0.41, 0.41, 0.43, 0.64]}, "seebeck_mass_in_electron_masses": {"300 K": [0.77, 0.78, 0.8, 0.6], "600 K": [0.79, 0.79, 0.8, 0.78], "900 K": [0.8, 0.8, 0.8, 0.87]}, "highest_power_factor_over_relaxation_time_1e10_W_per_m_K2_s": {"300 K": 8.9, "600 K": 22, "900 K": 34}, "doping_at_that_power_factor_per_cm3": {"300 K": 6e+19, "600 K": 1e+20, "900 K": 2e+20}, "seebeck_coefficient_at_that_power_factor_microvolt_per_K": {"300 K": -137, "600 K": -151, "900 K": -160}, "gap_of_these_bands_eV": 2.42}, "structure": {"cell": {"a": 7.276, "c": 6.757}, "sites": [["In", "4d", 0, 0.5, 0.25], ["Te", "2a", 0, 0, 0], ["S", "8h", 0.1811, 0.3242, 0]], "relaxed_in": "r²SCAN+rVV10", "starting_structure": "a calculated one from the Alexandria database"}, "ground_state": {"method": "r²SCAN+rVV10", "program": "dft", "energy_above_hull_meV_per_atom": 48, "magnetic_order": "none"}, "notes_on_the_results": {"notes": ["The bands are r²SCAN's, corrected by a fit to HSE06's own levels at 54 k-points. Near the edges the fit misses a point that is left out of it by about 2 meV, on average.", "The bands have a gap of 2.42 eV, against a gap of 1.89 eV in r²SCAN with spin–orbit coupling.", "Within 0.3 eV of their bottom, the conduction bands have minima at a point near k = (0.25, 0.14, 0) (4 valleys). Here k is in the reciprocal axes of the conventional cell. Valleys with a barrier of under 15 meV between them count as one."], "on_the_method": {"known_error": "In our only tests with gaps over 1 eV in r²SCAN, on three oxides and TiCoSb, whose gaps reach 2.2 eV, it fell short of all 14 measured coefficients, typically by a third."}}, "run_times": {"this_property": ["r²SCAN single point, 2 runs (7 atoms): 4 s (4×4×4 k-mesh) and 7 s (6×6×6 k-mesh) on 4 vCPUs (AMD EPYC).", "r²SCAN single point with band energies, 5 runs (7 atoms, 4×4×4 k-mesh): from 5 s (bands at 15 k-points) to 11 s (bands at 55 k-points) on 4 vCPUs (AMD EPYC), summing to 34 s.", "r²SCAN+SOC single point with band energies, 5 runs (7 atoms, 4×4×4 k-mesh): from 7 s (bands at 17 k-points) to 22 s (bands at 112 k-points) on 16 vCPUs (AMD EPYC), summing to 72 s.", "r²SCAN+SOC single point with band energies, 2 runs (7 atoms, 4×4×4 k-mesh): 12 s (bands at 6 k-points) and 13 s (bands at 8 k-points) on 4 vCPUs (AMD EPYC).", "Gaussian-process model of a hybrid's correction to the bands, 3 runs: 1 to 2 s each on 4 vCPUs (AMD EPYC), summing to 5 s.", "HSE06+SOC single point with band energies, 2 runs (7 atoms, 3×3×3 k-mesh, light settings): 79 s (bands at 20 k-points) and 97 s (bands at 28 k-points) on 16 vCPUs (AMD EPYC).", "BoltzTraP2, band interpolation and Boltzmann transport (7 atoms, 6 bands, 352 irreducible k-points): 5 s on 4 vCPUs (AMD EPYC).", "BoltzTraP2, band interpolation and search for valleys (7 atoms, 6 bands, 352 irreducible k-points): 3 s on 4 vCPUs (AMD EPYC).", "Together these used 72 vCPU-minutes."]}}